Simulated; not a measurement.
{"formula": "MnB2", "space_group": "P6/mmm", "property": "relaxed structure and ground state", "method": {"name": "r²SCAN+rVV10", "program": "dft", "in_general": "The crystal is relaxed with density functional theory in a plane-wave PAW code, using r²SCAN+rVV10, with spin. That is r²SCAN, a meta-GGA functional, with the nonlocal rVV10 term for dispersion forces. DFT starts from a learned potential's guess (PET-MAD or PET-OMat) where that lies near the starting structure, and from the starting structure too where the guess goes far. A few collinear magnetic orders are tried wherever a moment survives, and the relaxation keeps the starting symmetry unless such an order lowers it. All this is at 0 K, for perfectly ordered crystals, without zero-point energy, spin–orbit coupling or a Hubbard U.", "caveats": ["In our tests, without rVV10, r²SCAN made most magnetic metals' net moments too large, a few by over half. A weak moment can be several times too large, and even a large one may not be real."]}, "notes": ["In our tests, without rVV10, r²SCAN made most magnetic metals' net moments too large, a few by over half. A weak moment can be several times too large, and even a large one may not be real."], "structure": {"cell": {"a": 3.002, "c": 3.008}, "sites": [["Mn", "1a", 0, 0, 0], ["B", "2d", "1/3", "2/3", 0.5]], "relaxed_in": "r²SCAN+rVV10", "starting_structure": "a measured one from the Crystallography Open Database", "before_relaxation": {"space_group": "P6/mmm", "cell": {"a": 3.007, "c": 3.037}, "sites": [["Mn", "1a", 0, 0, 0], ["B", "2d", "1/3", "2/3", 0.5]]}}, "values": {"volume_Å3_per_atom": 7.82, "density_g_per_cm3": 5.42, "formation_energy_eV_per_atom": -0.354, "cohesive_energy_eV_per_atom": 5.71, "band_gap_eV": 0.0, "magnetic_order": "antiferromagnetic", "net_spin_moment_μB_per_formula_unit": 0.0, "largest_atomic_spin_moment_μB": 2.87}, "measured": ["Measured at an unlisted temperature: a = 3.007 Å and c = 3.037 Å (Acta Chemica Scandinavica, 1960; COD 9015638). The relaxed volume is 1.3% smaller."], "notes_on_the_results": {"notes": ["Relaxed MnB₂: space group P6/mmm, 3 atoms in the primitive cell, 7.82 Å³ per atom, 5.42 g/cm³", "Neighbours: Mn has 12 B at 2.29 Å and 8 Mn (6 at 3.00 and 2 at 3.01 Å). B has 3 B at 1.73 Å and 6 Mn at 2.29 Å.", "Formation energy: −0.354 eV per atom, from antiferromagnetic δ-Mn (space group Im-3m, lower in r²SCAN+rVV10 than its usual form) and α-rhombohedral B (space group R-3m).", "Cohesive energy: 5.71 eV per atom, from free atoms. The elements' own are Mn 3.46, B 6.30.", "Magnetism: antiferromagnetic, with no net moment. Spins are opposed in 1/4 of the Mn–Mn pairs at 3.00 Å and in all at 4.25 Å. The spins form alternating (001) layers, 3.0 Å apart. The moments within atomic spheres, whose radii are about 0.4 of each atom's shortest bond and so grow with it, are Mn ±2.87 μB.", "This is the lowest state found from nine collinear starts. On the structure relaxed from parallel spins, rougher runs with fewer k-points give the states these energies in meV per Mn, by the share of Mn–Mn pairs that are opposed: this order (none at 2.98 Å, all at 3.06 Å and none at 5.17 Å), −203; none at 2.98 Å, half at 3.06 Å and none at 5.17 Å, −78; 1/3 at 2.98 Å, all at 3.06 Å and 2/3 at 5.17 Å, −69; parallel, 0. With each relaxed and with the full k-points, this state lies 213 meV per Mn below parallel spins. The list leaves out further states, from +104 up.", "Band gap (r²SCAN+rVV10): none, as the valence and conduction bands overlap, by at least 0.60 eV. The density of states at the Fermi level, averaged over about 0.1 eV, is 0.08 per eV per atom."]}, "run_times": {"this_calculation": ["r²SCAN+rVV10 single point, 8 runs: from 2 s (3 atoms, 12×12×12 k-mesh, light settings) to 24 s (6 atoms, 2,048 k-points, spin-polarised) on 4 vCPUs, summing to 90 s.", "r²SCAN+rVV10 single point, 3 runs (12 atoms, 432 k-points, spin-polarised, light settings): 6 to 8 s each on 16 vCPUs (AMD EPYC), summing to 22 s.", "r²SCAN+rVV10 relaxation (3 atoms, 1,911 k-points, spin-polarised, 12 steps): 95 s on 4 vCPUs (Intel Xeon).", "r²SCAN+rVV10 relaxation, 4 runs (spin-polarised): from 8 s (6 atoms, 882 k-points, 6 steps) to 23 s (3 atoms, 22×22×22 k-mesh, 9 steps) on 16 vCPUs (AMD EPYC), summing to 63 s.", "r²SCAN+rVV10 single point with band energies, 2 runs (6 atoms, 2,048 k-points, spin-polarised): 8 s (bands at 1,047 k-points) and 9 s (bands at 330 k-points) on 16 vCPUs (AMD EPYC).", "r²SCAN+rVV10 single point with band energies, 2 runs (6 atoms, 2,048 k-points, spin-polarised): 14 s (bands at 38 k-points) and 16 s (bands at 40 k-points) on 4 vCPUs (Intel Xeon).", "Together these used 42 vCPU-minutes."]}}